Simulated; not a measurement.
{"formula": "Ba3AlAs3", "space_group": "Cmce", "property": "orbital make-up of the electronic states", "method": {"name": "r²SCAN+rVV10, with Löwdin's projections of the states", "program": "our DFT code", "known_error": "In our tests on 61 crystals, our DFT code and VASP agreed within 0.05 eV on a centre and 1 point on a share nine times in ten, but another choice of orbitals often changes a share by 10 to 60% of itself, and typically moves a centre by 0.1 eV, or by 0.3 for an early metal's d and 0.7 for a metal's p."}, "notes": ["Our DFT code projects the states on free atoms' orbitals, made orthogonal by Löwdin's method, and our own script averages over energy, so counts and shares are approximate.", "A shell's centre is the mean energy of the middle 80% of its filled states, over all its element's atoms, and its marks are the means around their 10% and 90% points. Its count includes its share of the bonds, so a formally empty shell has one too.", "Energies are from the valence-band top, and states are counted down to −17 eV. A shell may have gaps between its marks, so its centre is a mean and needn't be a level. Weight in a distant band can pull a mark far out, and the centre too.", "The shares of the highest filled and the lowest empty state are means over any states that are degenerate with them. Those within 0.3 eV can differ, since a flatter band nearby can outweigh that state.", "The rest of the states lies in shells that aren't named, such as most elements' outer s, or in no orbital, as between the atoms. Most metals' empty p shells aren't projected on, so their neighbours' counts and shares take in part of that weight.", "The empty d shell of Ba is projected on for the shares, and not for the counts.", "The d shell of Ba is wide enough to take in part of the neighbours' states, so its weight in the filled states can be too high.", "These states are calculated without spin–orbit coupling, which would split Ba 5p."], "caution": "The crystal's structure or ground state is in some doubt; see the notes after the results.", "values": {"filled_shells": {"Ba 5p": {"electrons_per_atom": 6.0, "centre_eV": -13.23, "lower_mark_eV": -13.5, "upper_mark_eV": -12.6}, "Al 3p": {"electrons_per_atom": 2.0, "centre_eV": null, "lower_mark_eV": null, "upper_mark_eV": -1.7}, "As 4s": {"electrons_per_atom": 1.7, "centre_eV": -9.57, "lower_mark_eV": -11.1, "upper_mark_eV": -7.1}, "As 4p": {"electrons_per_atom": 4.6, "centre_eV": -1.38, "lower_mark_eV": -3.6, "upper_mark_eV": -0.4}}, "shares_within_0.3_eV_of_the_valence_band_top_percent": {"As 4p": 81, "Ba 5d": 14, "the rest": 5}, "shares_within_0.3_eV_of_the_conduction_band_bottom_percent": {"Ba 5d": 81, "As 4p": 9, "Al 3p": 2, "As 4s": 1, "the rest": 8}, "shares_of_the_highest_filled_state_percent": {"As 4p": 87, "Ba 5d": 9, "the rest": 5}, "shares_of_the_lowest_empty_state_percent": {"Ba 5d": 83, "As 4p": 8, "As 4s": 1, "the rest": 8}}, "structure": {"cell": {"a": 19.843, "b": 6.876, "c": 13.301}, "sites": [["Ba", "8f", 0, 0.1682, 0.1538], ["Ba", "16g", 0.1756, 0.1862, 0.87], ["Al", "8d", 0.4173, 0, 0], ["As", "8f", 0, 0.2043, 0.4046], ["As", "16g", 0.1564, 0.19, 0.6181]], "relaxed_in": "r²SCAN+rVV10", "starting_structure": "a measured one from the Crystallography Open Database"}, "ground_state": {"method": "r²SCAN+rVV10", "program": "our DFT code", "energy_above_hull_meV_per_atom": 0, "magnetic_order": "none"}, "notes_on_the_results": {"notes": ["Part of Al 3p lies far down, among the s bands, which pull its lower mark down to −11.4 eV, and can pull its centre too, which comes out at −4.86 eV, so neither is given as a value.", "The highest energy at which Ba 5p holds most of the states is −12.98 eV, and the next band begins 2.00 eV above that.", "The remaining notes are on the crystal's structure and ground state.", "Learned potentials relaxed some other structures of this formula and put them higher, and DFT didn't calculate them, so one may still be lower.", "At its size, the gap in r²SCAN+rVV10 is typically 20 to 40% too narrow, by our tests, and can be under half the real one."]}, "run_times": {"this_property": ["Our DFT code, r²SCAN+rVV10 single point with density of states, 2 runs (28 atoms, 75 k-points, 405-point k-mesh for the density of states): 2.4 to 2.6 min each on 16 vCPUs (AMD EPYC).", "Of these, the runs added for the analysis of the shells (methods run: r²SCAN+rVV10) used 39 vCPU-minutes.", "Of these, the runs added for the analysis of the band edges (methods run: r²SCAN+rVV10) used 41 vCPU-minutes.", "A calculation may also rest on runs that weren't added for it."]}}